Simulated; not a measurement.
{"formula": "KCdSbTe3", "space_group": "P2_1/m", "property": "orbital make-up of the electronic states", "method": {"name": "r²SCAN+rVV10, with Löwdin's projections of the states", "program": "our DFT code", "known_error": "In our tests on 61 crystals, our DFT code and VASP agreed within 0.05 eV on a centre and 1 point on a share nine times in ten, but another choice of orbitals often changes a share by 10 to 60% of itself, and typically moves a centre by 0.1 eV, or by 0.3 for an early metal's d and 0.7 for a metal's p."}, "notes": ["Our DFT code projects the states on free atoms' orbitals, made orthogonal by Löwdin's method, and our own script averages over energy, so counts and shares are approximate.", "A shell's centre is the mean energy of the middle 80% of its filled states, over all its element's atoms, and its marks are the means around their 10% and 90% points. Its count includes its share of the bonds, so a formally empty shell has one too.", "In our tests against measurement (in arXiv:1505.05245 and arXiv:2007.11150), r²SCAN put the d states of Zn and Cd 1.6 to 3.2 eV too high.", "Energies are from the valence-band top, and states are counted down to −17 eV. A shell may have gaps between its marks, so its centre is a mean and needn't be a level. Weight in a distant band can pull a mark far out, and the centre too.", "The shares of the highest filled and the lowest empty state are means over any states that are degenerate with them. Those within 0.3 eV can differ, since a flatter band nearby can outweigh that state.", "The rest of the states lies in shells that aren't named, such as most elements' outer s, or in no orbital, as between the atoms. Most metals' empty p shells aren't projected on, so their neighbours' counts and shares take in part of that weight.", "These states are calculated without spin–orbit coupling, which would split Sb 5p and Te 5p.", "The remaining notes are on the crystal's structure and ground state.", "The gap in r²SCAN+rVV10 is typically 20 to 30% too narrow, by our tests.", "With spin–orbit coupling a gap in r²SCAN+rVV10 is usually too narrow, so it needn't be nearer the real one than the gap without."], "structure": {"cell": {"a": 9.371, "b": 4.481, "c": 10.454, "beta": 105.47}, "sites": [["K", "2e", 0.2031, 0.25, 0.2513], ["Cd", "2e", 0.0865, 0.25, 0.6126], ["Sb", "2e", 0.6711, 0.25, 0.1236], ["Te", "2e", 0.108, 0.25, 0.8869], ["Te", "2e", 0.5491, 0.25, 0.8432], ["Te", "2e", 0.77, 0.25, 0.4689]], "relaxed_in": "r²SCAN+rVV10", "starting_structure": "a calculated one from the Alexandria database"}, "values": {"filled_shells": {"K 3p": {"electrons_per_atom": 6.0, "centre_eV": -14.09, "lower_mark_eV": -14.1, "upper_mark_eV": -14.0}, "Cd 4d": {"electrons_per_atom": 10.0, "centre_eV": -8.51, "lower_mark_eV": -8.9, "upper_mark_eV": -8.2}, "Sb 5s": {"electrons_per_atom": 1.9, "centre_eV": -8.36, "lower_mark_eV": -11.9, "upper_mark_eV": -1.3}, "Sb 5p": {"electrons_per_atom": 2.7, "centre_eV": null, "lower_mark_eV": null, "upper_mark_eV": -1.8}, "Te 5s": {"electrons_per_atom": 1.9, "centre_eV": -10.53, "lower_mark_eV": -11.6, "upper_mark_eV": -7.1}, "Te 5p": {"electrons_per_atom": 4.7, "centre_eV": -1.89, "lower_mark_eV": -4.4, "upper_mark_eV": -0.5}}, "shares_within_0.3_eV_of_the_valence_band_top_percent": {"Te 5p": 81, "Sb 5s": 12, "Sb 5p": 3, "the rest": 4}, "shares_within_0.3_eV_of_the_conduction_band_bottom_percent": {"Sb 5p": 56, "Te 5p": 25, "Te 5s": 9, "the rest": 9}, "shares_of_the_highest_filled_state_percent": {"Te 5p": 82, "Sb 5s": 12, "Sb 5p": 2, "the rest": 4}, "shares_of_the_lowest_empty_state_percent": {"Sb 5p": 60, "Te 5p": 18, "Te 5s": 12, "the rest": 10}}, "ground_state": {"method": "r²SCAN+rVV10", "program": "our DFT code", "energy_above_hull_meV_per_atom": 6, "magnetic_order": "none"}, "notes_on_the_results": {"notes": ["Part of Sb 5p lies far down, among the s bands, which pull its lower mark down to −8.8 eV, and can pull its centre too, which comes out at −3.53 eV, so neither is given as a value.", "The highest energy at which K 3p holds most of the states is −14.02 eV, and the next band begins 1.50 eV above that."]}, "run_times": {"this_property": ["Our DFT code, r²SCAN+rVV10 single point with density of states (12 atoms, 54 k-points, 468-point k-mesh for the density of states): 35 s on 16 vCPUs (AMD EPYC)."]}}